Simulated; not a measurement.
{"formula": "Li5FeO4", "space_group": "Pbca", "property": "magnetic ground state among collinear orders", "method": {"name": "r²SCAN+U (U = 2.5 eV on Fe)", "program": "dft", "known_error": "On oxides and halides with a U in our tests, it told rightly whether a magnet has a net moment or is an antiferromagnet in 158 of 184, missed measured ordered moments by 0.3 μB on average, and gave an order to 10 of 11 that really have none. Its competing phases and elements may have used any of our builds. Put on one zero, their energies agreed within 0.13 meV per atom in nine of ten, but about one magnetic run in fifty ended in another state."}, "notes": ["The moments are spins alone, and a site's is that within a sphere whose radius is about 0.4 of its atom's shortest bond.", "A label such as O1 counts that element's sites, in the structure's order.", "In our tests on oxides, the gap in r²SCAN with a U missed measured ones by 0.5 eV on average, and was about as often too wide as too narrow."], "caution": "Some of these results are doubtful; see the notes after them.", "values": {"magnetic_order": "antiferromagnetic", "kind_of_order_is_decided_in_this_method": true, "net_moment_μB_per_formula_unit": 0.0, "site_moments_μB": {"Fe": [3.71, -3.71], "O1": [0.2, -0.2], "O2": [0.17, -0.17], "O3": [0.18, -0.18], "O4": [0.17, -0.17]}, "list_of_orders": [{"order": "the ground state's order (spins opposed in all of the Fe–Fe pairs at 4.03 Å, none at 4.94 Å, none at 5.17 Å and all at 5.20 Å)", "energy_meV_per_magnetic_atom": -0.9}, {"order": "spins opposed in all of the Fe–Fe pairs at 4.03 Å, all at 4.94 Å, none at 5.17 Å and none at 5.20 Å", "energy_meV_per_magnetic_atom": -0.4}, {"order": "spins opposed in all of the Fe–Fe pairs at 4.03 Å, none at 4.94 Å, all at 5.17 Å and none at 5.20 Å", "energy_meV_per_magnetic_atom": -0.4}, {"order": "spins opposed in half of the Fe–Fe pairs at 4.03 Å, none at 4.94 Å, half at 5.17 Å and half at 5.20 Å", "energy_meV_per_magnetic_atom": -0.3}, {"order": "parallel spins", "energy_meV_per_magnetic_atom": 0}]}, "structure": {"cell": {"a": 9.114, "b": 9.153, "c": 9.146}, "sites": [["Li", "8c", 0.1034, 0.1559, 0.1176], ["Li", "8c", 0.1079, 0.647, 0.872], ["Li", "8c", 0.1239, 0.1205, 0.8537], ["Li", "8c", 0.1424, 0.6075, 0.6104], ["Li", "8c", 0.1621, 0.1187, 0.3899], ["Fe", "8c", 0.1184, 0.6151, 0.146], ["O", "8c", 0.0009, 0.743, 0.0318], ["O", "8c", 0.0178, 0.0034, 0.2484], ["O", "8c", 0.242, 0.7463, 0.2477], ["O", "8c", 0.2466, 0.5335, 0.0047]], "relaxed_in": "r²SCAN+U (U = 2.5 eV on Fe)", "starting_structure": "a measured one from the Crystallography Open Database"}, "ground_state": {"method": "r²SCAN+U", "program": "dft", "energy_above_hull_meV_per_atom": 0}, "notes_on_the_results": {"notes": ["By their coarse meshes of k-points, the list's energies can be several meV off.", "The lowest orders that were compared lie within 1 meV per magnetic atom of each other, so in this method the crystal would order only below about 10 K, if at all, unless other pairs of spins couple more strongly.", "Spins are opposed in all of the Fe–Fe pairs at 4.03 Å and in none at 4.94 Å. The spins form alternating (010) layers, 2.1 to 2.5 Å apart.", "This is the lowest state found from 33 collinear starts. The list's distances and energies, per Fe, are from rougher runs with fewer k-points, on the structure relaxed from parallel spins. With the full k-points, and relaxed only where that promised a gain, this state lies 0.9 meV per Fe below parallel spins. Relaxing this order promised next to no gain, so its structure is the one to which the parallel start relaxed. The list leaves out further states, from −0.1 up."]}}